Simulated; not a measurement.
{"formula": "Y16Ru5In14", "space_group": "P2/m", "property": "Mössbauer parameters", "of": {"nucleus": "99Ru"}, "method": {"name": "r²SCAN", "program": "dft", "known_error": "In our tests its isomer shifts missed 11 measured ones by 0.06 mm/s on average, of a range of 1.9."}, "notes": ["The parameters are for atoms at rest. Velocities are for the γ ray of 89.4 keV. The coupling is eQVzz, for the excited level's tabulated quadrupole moment Q of +231 mb (Stone, IAEA, INDC(NDS)-0833, 2021). A site's number counts its element's sites in the structure's order.", "The hyperfine field rests on the calculated magnetic order, leaves out its orbital and dipolar parts, which can be as large, and isn't given as a value. In our tests on two oxides, with parallel spins, it was 0.9 and 2.9 times the measured one.", "The isomer shift is against Ru metal, from the density at the nucleus by a straight line that is fitted to the measured shifts of 11 sites. Four of those are complex ions, which we calculated in salts of our own choice. We haven't compared this nucleus's calculated couplings with measured ones.", "Spin–orbit coupling is left out, which can move the gradients at and beside In. In our tests it moved some heavy elements' by next to nothing, and Bi's in Bi₂Se₃ by over half.", "The gradients are those of the magnetic state, whose order, uneven filling of the orbitals or slight distortion can give a site a gradient or an asymmetry that the structure's symmetry forbids."], "caution": "The crystal's structure or ground state is in some doubt; see the notes after the results.", "structure": {"cell": {"a": 13.048, "b": 3.578, "c": 19.187, "beta": 105.45}, "sites": [["Y", "2m", 0.0207, 0, 0.1293], ["Y", "2m", 0.0475, 0, 0.4192], ["Y", "2m", 0.1858, 0, 0.0155], ["Y", "2m", 0.218, 0, 0.7241], ["Y", "2m", 0.2283, 0, 0.3043], ["Y", "2m", 0.3503, 0, 0.5105], ["Y", "2m", 0.3895, 0, 0.9207], ["Y", "2m", 0.4651, 0, 0.2258], ["Ru", "1b", 0, 0.5, 0], ["Ru", "2n", 0.2135, 0.5, 0.4141], ["Ru", "2n", 0.3799, 0.5, 0.8062], ["In", "2n", 0.0109, 0.5, 0.2746], ["In", "2n", 0.161, 0.5, 0.5566], ["In", "2n", 0.1848, 0.5, 0.8607], ["In", "2n", 0.2406, 0.5, 0.1623], ["In", "2n", 0.373, 0.5, 0.6584], ["In", "2n", 0.4071, 0.5, 0.0767], ["In", "2n", 0.4289, 0.5, 0.3894]], "relaxed_in": "r²SCAN", "starting_structure": "a guess, made by putting other elements into another crystal's structure, and relaxing or resizing it with learned potentials"}, "values": {"sites": {"Ru1": {"isomer_shift_mm_per_s": -0.02, "quadrupole_coupling_mm_per_s": 0.15, "Vzz_1e21_V_per_m2": 1.94, "asymmetry": 0.11, "Vzz_axis": "along a", "contact_hyperfine_field_T": null}, "Ru2": {"isomer_shift_mm_per_s": -0.11, "quadrupole_coupling_mm_per_s": 0.87, "Vzz_1e21_V_per_m2": 11.3, "asymmetry": 0.43, "Vzz_axis": "along b", "contact_hyperfine_field_T": null}, "Ru3": {"isomer_shift_mm_per_s": -0.19, "quadrupole_coupling_mm_per_s": 1.02, "Vzz_1e21_V_per_m2": 13.1, "asymmetry": 0.07, "Vzz_axis": "along b", "contact_hyperfine_field_T": null}}, "mean_isomer_shift_mm_per_s": -0.12}, "ground_state": {"method": "r²SCAN", "program": "dft", "energy_above_hull_meV_per_atom": 0, "magnetic_order": "ferromagnetic", "kind_of_order_is_decided_in_this_method": false}, "notes_on_the_results": {"notes": ["At Ru1, a coarser mesh of k-points changes the quadrupole coupling by 0.02 mm/s.", "At Ru1 the calculation gives a contact hyperfine field of −0.6 T, counted as positive along the crystal's net spin moment.", "At Ru2, a coarser mesh of k-points changes the quadrupole coupling by 0.06 mm/s.", "At Ru2 the calculation gives a contact hyperfine field of −0.1 T, counted as positive along the crystal's net spin moment.", "At Ru3, a coarser mesh of k-points changes the quadrupole coupling by 0.07 mm/s.", "At Ru3 the calculation gives a contact hyperfine field of −0.2 T, counted as positive along the crystal's net spin moment.", "By Löwdin's projections, Ru1's d orbitals hold 7.50 electrons, and dxy + dx²−y² − (dxz + dyz)/2 − dz² is −0.07, with z along the axis of Vzz; Ru2's d orbitals hold 7.56 electrons, and dxy + dx²−y² − (dxz + dyz)/2 − dz² is +0.06, with z along the axis of Vzz; Ru3's d orbitals hold 7.52 electrons, and dxy + dx²−y² − (dxz + dyz)/2 − dz² is +0.09, with z along the axis of Vzz. These counts move charge from anions to cations, so they compare only between sites with like neighbours, and to about 0.03 electron. A positive imbalance makes Vzz more positive, but uneven p orbitals, which aren't counted, often outweigh it.", "The remaining notes are on the crystal's structure and ground state.", "The magnetic order is undecided, since the lowest states are too close to rank with confidence. DFT often gives a metal weak moments that the real one lacks, so this one's may not be real."]}, "run_times": {"this_property": ["r²SCAN single point with electric field gradients, 2 runs (35 atoms, spin-polarised): 7.8 min (72 k-points) and 8.6 min (120 k-points) on 16 vCPUs (Intel Xeon).", "r²SCAN single point (35 atoms, 128 k-points, spin-polarised): 9.3 min on 16 vCPUs (Intel Xeon).", "Together these used 6.9 vCPU-hours."]}}